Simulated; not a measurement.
{"formula": "Bi3TiNbO9", "space_group": "P2_1", "property": "electric field gradients and quadrupole couplings", "method": {"name": "r²SCAN", "program": "dft", "known_error": "In our tests on 74 crystals, 83 quadrupole couplings of various elements lay typically 10% from the measured ones, and within 25% four times in five, though small ones can be far off."}, "notes": ["The gradients are for atoms at rest. Vzz is the tensor's principal value of largest size. A coupling is the size of eQVzz/h, for the isotope's tabulated quadrupole moment Q (Stone, IAEA, INDC(NDS)-0833, 2021, and for Bi arXiv:2503.19488). A site's number counts its element's sites in the structure's order. The gradients are calculated with harder PAW data than usual, which can change the gradients at elements other than Bi by about a tenth.", "Spin–orbit coupling is left out, which can move the gradients at and beside Bi. In our tests it moved some heavy elements' by next to nothing, and Bi's in Bi₂Se₃ by over half.", "The remaining notes are on the crystal's structure and ground state.", "With spin–orbit coupling a gap in r²SCAN is usually too narrow, so it needn't be nearer the real one than the gap without."], "caution": "Some of these results are doubtful; see the notes after them.", "values": {"sites": {"Bi1": {"Vzz_1e21_V_per_m2": -38.9, "asymmetry": 0.47, "Vzz_axis": "at 23° to its shortest bond (to O)", "isotope": "209Bi", "quadrupole_coupling_size_MHz": 397, "highest_NQR_line_MHz": 65.0}, "Bi2": {"Vzz_1e21_V_per_m2": 27.5, "asymmetry": 0.85, "Vzz_axis": "at 88° to its shortest bond (to O)", "isotope": "209Bi", "quadrupole_coupling_size_MHz": 280, "highest_NQR_line_MHz": 43.9}, "Bi3": {"Vzz_1e21_V_per_m2": -44.3, "asymmetry": 0.35, "Vzz_axis": "at 18° to its shortest bond (to O)", "isotope": "209Bi", "quadrupole_coupling_size_MHz": 452, "highest_NQR_line_MHz": 74.7}, "Ti": {"Vzz_1e21_V_per_m2": 2.79, "asymmetry": 0.51, "isotope": "49Ti", "quadrupole_coupling_size_MHz": 16.6, "highest_NQR_line_MHz": 3.47}, "Nb": {"Vzz_1e21_V_per_m2": 4.96, "asymmetry": 0.39, "isotope": "93Nb", "quadrupole_coupling_size_MHz": 38.4, "highest_NQR_line_MHz": 6.32}, "O1": {"Vzz_1e21_V_per_m2": -2.96, "asymmetry": 0.37, "isotope": "17O", "quadrupole_coupling_size_MHz": 1.83, "highest_NQR_line_MHz": 0.536}, "O2": {"Vzz_1e21_V_per_m2": -1.64, "asymmetry": 0.92, "isotope": "17O", "quadrupole_coupling_size_MHz": 1.02, "highest_NQR_line_MHz": 0.272}, "O3": {"Vzz_1e21_V_per_m2": 1.78, "asymmetry": 0.76, "isotope": "17O", "quadrupole_coupling_size_MHz": 1.1, "highest_NQR_line_MHz": 0.304}, "O4": {"Vzz_1e21_V_per_m2": -3.56, "asymmetry": 0.67, "isotope": "17O", "quadrupole_coupling_size_MHz": 2.2, "highest_NQR_line_MHz": 0.615}, "O5": {"Vzz_1e21_V_per_m2": -2.96, "asymmetry": 0.96, "isotope": "17O", "quadrupole_coupling_size_MHz": 1.83, "highest_NQR_line_MHz": 0.488}, "O6": {"Vzz_1e21_V_per_m2": 3.08, "asymmetry": 0.16, "isotope": "17O", "quadrupole_coupling_size_MHz": 1.91, "highest_NQR_line_MHz": 0.569}, "O7": {"Vzz_1e21_V_per_m2": -2.25, "asymmetry": 0.73, "isotope": "17O", "quadrupole_coupling_size_MHz": 1.39, "highest_NQR_line_MHz": 0.385}, "O8": {"Vzz_1e21_V_per_m2": -2.69, "asymmetry": 0.45, "isotope": "17O", "quadrupole_coupling_size_MHz": 1.66, "highest_NQR_line_MHz": 0.481}, "O9": {"Vzz_1e21_V_per_m2": -1.99, "asymmetry": 0.62, "isotope": "17O", "quadrupole_coupling_size_MHz": 1.23, "highest_NQR_line_MHz": 0.347}}}, "structure": {"cell": {"a": 5.398, "b": 5.459, "c": 12.936, "beta": 101.56}, "sites": [["Bi", "2a", 0.0239, -0.0077, 0.1], ["Bi", "2a", 0.2587, 1, 0.4989], ["Bi", "2a", 0.43, 0.9779, 0.8978], ["Ti", "2a", 0.333, 0.5506, 0.6745], ["Nb", "2a", 0.1662, 0.5527, 0.3247], ["O", "2a", 0.0331, 0.5564, 0.1819], ["O", "2a", 0.0304, 0.7925, 0.6309], ["O", "2a", 0.0959, 0.2942, 0.6327], ["O", "2a", 0.2386, 0.7611, -0.0006], ["O", "2a", 0.2602, 0.2611, -0.0001], ["O", "2a", 0.3257, 0.5961, 0.4998], ["O", "2a", 0.3404, 0.5723, 0.8134], ["O", "2a", 0.3676, 0.8733, 0.33], ["O", "2a", 0.4708, 0.3715, 0.3302]], "relaxed_in": "r²SCAN", "starting_structure": "a calculated one from the Materials Project"}, "ground_state": {"method": "r²SCAN", "program": "dft", "energy_above_hull_meV_per_atom": 0, "magnetic_order": "none"}, "notes_on_the_results": {"notes": ["By Löwdin's projections, Bi1's p orbital along the axis of Vzz holds 0.61 electrons, and the two across it 0.51 each on average; Bi2's p orbital along the axis of Vzz holds 0.48 electrons, and the two across it 0.54 each on average; Bi3's p orbital along the axis of Vzz holds 0.61 electrons, and the two across it 0.50 each on average. These counts move charge from anions to cations, so they compare only between sites with like neighbours, and to about 0.03 electron. In our tests an imbalance of under 0.2 electron followed the gradient poorly.", "Where the asymmetry is near 1, Vzz's sign and axis say little.", "The remaining notes are on the crystal's structure and ground state.", "Without spin–orbit coupling, a wide gap in r²SCAN of an oxide of Bi is typically within about 10% of the measured edge of absorption."]}, "run_times": {"this_property": ["r²SCAN single point with electric field gradients (28 atoms, 112 k-points, 800 eV cutoff): 66 s on 16 vCPUs (AMD EPYC).", "r²SCAN single point (28 atoms, 112 k-points): 33 s on 16 vCPUs (AMD EPYC).", "Together these used 26 vCPU-minutes."]}}